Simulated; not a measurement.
{"formula": "BaMg3(CO3)4", "space_group": "R32", "property": "point defect", "of": {"defect": "F on O's site", "site": ["O", "9e", 0.8659, 0, 0.5]}, "method": {"name": "r²SCAN supercell at one k-point, searched from several starting structures in PBEsol, relaxed in VASP, given its energies by single points in our DFT code, corrected for its size, and set against HSE06's band edges", "program": "VASP 6.6.1 for the supercells' structures, with our DFT code for their energies, our DFT code for the band edges and the permittivity, and pydefect 0.10.1 for the correction", "known_error": "Twenty donors' levels were 0.15 eV from measured ones on average, but the seven deeper than 0.1 eV were 0.4 off and the worst 1.4; formation energies were 0.5 eV off for Schottky and Frenkel pairs, nearly all in halides, and a like calculation of neutral oxygen vacancies was 0.8 eV off. All those tests but the oxygen vacancies' had VASP's energies for the supercells, and not our DFT code's. The cells weren't relaxed again in our DFT code, which would usually change the energies only slightly. A capture's relaxation and emission peak are more sensitive to that."}, "notes": ["Charges from +1 to −1 were calculated, in a supercell of 80 atoms whose images lie 9.6 Å apart. There, at one mean-value k-point, away from Γ, VASP relaxed twelve defect structures with PBEsol, and then, with r²SCAN, the best at each charge that the defect held. A relaxation stops, often at its first step in the second functional, once it is predicted to gain under 4 meV more in the first or 8 meV in the second, and that gain is counted. One that runs out of steps may have up to 50 meV left. The size correction (after Kumagai and Oba) uses a static permittivity of 8 to 20 by axis. Of three sites it is on the one that is lowest at a charge of +1, by 0.52 and 0.58 eV in PBEsol. Its other charges were started only there, and on another site its levels may differ.", "The remaining notes are on the crystal's structure and ground state.", "The gap in r²SCAN is typically 20 to 30% too narrow, by our tests."], "caution": "Some of these results are doubtful; see the notes after them.", "structure": {"cell": {"a": 9.638, "c": 8.128}, "sites": [["Ba", "3a", 0, 0, 0], ["Mg", "9d", 0.5488, 0, 0], ["C", "3b", 0, 0, 0.5], ["C", "9e", 0.4496, 0, 0.5], ["O", "9e", 0.5854, 0, 0.5], ["O", "9e", 0.8659, 0, 0.5], ["O", "18f", 0.0121, 0.2164, 0.2007]], "relaxed_in": "r²SCAN", "starting_structure": "a calculated one from the Alexandria database"}, "values": {"host_band_gap_eV": 6.81, "stable_charges": [1, 0, -1], "transition_levels": [{"charges": "+1/0", "above_valence_band_eV": 3.59, "below_conduction_band_eV": 3.22}, {"charges": "0/-1", "above_valence_band_eV": 4.16, "below_conduction_band_eV": 2.65}], "formation_energy_with_fermi_level_at_valence_band_top_eV": {"+1": -1.25, "0": 2.34, "-1": 6.5}, "formation_energy_with_fermi_level_in_mid_gap_eV": 2.16, "growth_for_these_energies": {"favours_the_defect": "most", "chemical_potentials_from_elements_at_0_K_eV": {"F": -3.3, "O": -2.05}, "in_equilibrium_with": ["the phases into which the crystal would decompose, in its place", "elemental C", "solid MgCO₃ from the Materials Project", "solid CO₂ from the Materials Project", "solid MgF₂ from the Materials Project"]}, "unpaired_electrons": {"+1": 0, "0": 1, "-1": 0}, "capture_of_a_carrier": {"charge_before": 0, "captures": "hole", "zero_phonon_line_eV": 3.59, "relaxation_energy_eV": null, "mean_phonon_energy_meV": null, "huang_rhys_factor": null, "classical_barrier_to_nonradiative_capture_eV": null, "emission_peak_if_radiative_eV": null, "emission_width_at_300_K_eV": null}}, "ground_state": {"method": "r²SCAN", "program": "our DFT code", "energy_above_hull_meV_per_atom": 36, "magnetic_order": "none"}, "notes_on_the_results": {"notes": ["Aligned by the mean electrostatic potential, HSE06's valence-band top lies 0.93 eV below r²SCAN's, and its conduction-band bottom 0.43 eV above r²SCAN's, whose gap is 5.46 eV with the supercell's settings. Unless it is said below, a deep level stays put while those edges move, so its depth changes by that edge's shift.", "The formation energies and levels are from single points in our DFT code with r²SCAN, at the same k-point, on the structures that VASP relaxed: the perfect cell's and the defect's at charges of +1, 0 and −1. The elements' energies are our DFT code's too, as the chemical potentials are. The structures, the spins, the orbitals that decide which states count and the relaxation that follows a capture are VASP's. So are r²SCAN's own gap and band edges above, and the energy by which the perfect crystal traps a carrier, which therefore compares only roughly with the energies here.", "At a charge of +1, it has 1 C at 1.45 Å, where O had 1 C at 1.29 Å. At a charge of 0, with one unpaired electron and 56% of the atoms' spin on one C, it has 2 Mg at 1.94 Å and 1 C at 2.26 Å, where O had 1 C at 1.29 Å, and lies 0.4 Å off the site. At a charge of −1, it has 2 Mg at 1.91 Å, where O had 1 C at 1.29 Å (of which 1 C is now 2.45 Å away), and lies 0.5 Å off the site, and one C atom has moved 0.9 Å away from the defect's site.", "These energies put the crystal 36 meV per atom above its competing phases of other formulas, so it is taken as level with them, which narrows the chemical potentials' range or fixes them.", "At a charge of 0 the defect can capture a hole from the valence-band top, which frees 3.59 eV. The energy that the atoms then give to phonons is uncertain, since before they move the captured carrier may lie partly in a band, so it isn't given, and nor is what follows from it. Any error in HSE06's gap passes into these energies. The hole is taken from its band's edge, though by this method it first traps itself in this crystal, by 1.21 eV, which would lower the zero-phonon line by as much.", "F₂ and O₂ are taken as no richer than at 1000 K and 1 bar, and all else is at 0 K. With the Fermi level less than 1.25 eV above the valence-band top, or less than 0.31 eV below the conduction-band bottom, its energy is below zero, so it would form until it had pushed the Fermi level back. The supercell's shape and volume were held, and the strain around this F reaches its images, so the formation energies may be too high or too low.", "Only the nearest neighbours are listed, so longer bonds may be left out. HSE06 often makes so wide a gap too narrow, by a few tenths of an eV or, in the widest, by over 2 eV, so levels may lie further from one edge or both than is given, and one just inside the true gap may be missed. The edges' error also passes into the formation energies of charged states, and of those with a shallow or localised carrier."]}, "run_times": {"this_property": ["Our DFT code, r²SCAN single point (20 atoms, 54 k-points): 11 s on 4 vCPUs (AMD EPYC).", "Our DFT code, HSE06 single point with band energies (20 atoms, 3×3×3 k-mesh, bands at 4 k-points): 45 s on 16 vCPUs (AMD EPYC).", "Our DFT code, r²SCAN single point with band energies (20 atoms, 100 k-points, bands at 4 k-points): 13 s on 4 vCPUs (AMD EPYC).", "Our DFT code, r²SCAN DFPT Γ-point phonons, permittivity and Born charges with their ground state (20 atoms, 54 k-points, further k-points of its own for the field's response): 33 s on 16 vCPUs (AMD EPYC).", "pydefect, finite-size charge corrections, 13 runs: 2 to 3 s each on 4 vCPUs, summing to 28 s.", "Our DFT code, r²SCAN single point, 4 runs (80 atoms, 1 k-point): from 11 s to 23 s (spin-polarised) on 4 vCPUs (Intel Xeon), summing to 61 s.", "Its runs, timed or not, include those on the perfect crystal, and any on an element, but not those behind its hull of competing phases."]}}